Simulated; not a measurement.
{"material": "amorphous Si₃N₄", "defect": "Bi in place of Si", "method": "These results are calculated by density functional theory, in the hybrid HSE06 unless a key names another functional. The film is modelled by 6 periodic cells, with no surface, which were chosen from 32 for a low energy, a wide gap and few dangling bonds. First learned NEP potentials quenched them from the melt at about 20 K/ps and a chosen density, with springs against gas molecules, and the learned PET-MAD-S 1.6 annealed those. r²SCAN then aged each by keeping whichever of over 100 local disturbances lowered it, and r²SCAN+rVV10 relaxed it to zero stress. Plain r²SCAN then relaxed its atoms once more. Each site is a random Si atom of a cell. The film only relaxes about the defect, and isn't melted or annealed with it, so an impurity that was there during growth may be bonded otherwise. Our plane-wave PAW DFT code relaxed each charge at fixed volume and spin, first in r²SCAN (500 eV) from distorted starts and from the neighbouring charges' structures, and then in HSE06 (450 eV) from the best of those, at Γ. Spin–orbit coupling and zero-point motion are left out. Charged cells have Kumagai and Oba's correction, and vertical levels that of Gake et al., both in our own code, with the film's dielectric constants from perturbation theory in r²SCAN, at Γ in one to three of its cells.", "known_error": "In our tests, mostly on vacancies, H and main-group guests in oxides and nitrides, a site's thermodynamic level in HSE06 moved by 0.05 eV in VASP at the same structures (root mean square), by 0.2 in a cell four times as large, and by 0.2 with 60% more starts, which moved a mean of six sites by 0.1. Most hardly moved, and a few by 1 eV or more. Those starts moved HSE06's vertical levels by 0.4 eV, and formation energies in both HSE06 and r²SCAN by 0.2, apart from two sites in Si₃N₄. Where we compared them, HSE06's gaps of such cells lay from about 1.5 eV under measured ones (SiO₂ and AlN) to about 1 over (Nb₂O₅), so whether a level near an edge is in a real film's gap isn't settled.", "check_against_measurements": "We found no measured level of an identified defect in an amorphous nitride. In HSE06, eleven vertical levels in amorphous oxides were 0.9 eV from measured absorption, photoemission and detrapping energies (root mean square), which misses our bar of 0.6, though an absorption also has the attraction that these leave out. The error in a change was 1.2 eV, against 2.1 for predicting none. HSE06's thermodynamic levels in two silicate glasses failed against redox potentials in melts: under 80% of pairs were in order, and changes were worse than predicting none. A melt compensates each charge and these cells don't, and the errors follow the defect's charge, by about 1 eV for each unit.", "definitions": "A level is the Fermi level at which two relaxed charges are equal in energy, whatever barrier lies between them. A vertical level keeps the atoms of its first charge, and has no attraction between electron and hole. Each method's edges are its own highest filled and lowest empty levels of the same cell with nothing added. They can be tail states, and they and the film's own traps can lie on the miscoordinated atoms that a fast quench leaves. U is the level at which a charge gains an electron less that at which it loses one. It is given only at sites where every carrier is on or beside the defect, and the spin on the Bi changes in both steps with no bond between anions made or broken, so its mean needn't be the difference of the mean levels. A carrier counts as spread if under about half of it lies in a sphere of 15 atoms' volume. So small a cell can't hold a shallow, hydrogen-like state. A state with no unpaired electron is spin-restricted. Each method has its own state of each charge, which is the lowest that it found, except that one with a spread carrier has to be 0.7 eV lower to count, and one with a carrier trapped elsewhere 0.5 eV. Charges that weren't tried can be lower, as the film itself can trap further carriers. A bond is any contact within 0.45 Å of the covalent radii's sum that no third atom bridges at over 80°. Formation energies have the Fermi level at the method's own valence edge, and exchange atoms with rhombohedral Bi and Si. They leave out what the glass itself gained, where undoing the defect shows a gain. If the Bi held all the change, its formal valence would be the charge plus 4. An atom's spin or share is that in its Voronoi cell.", "charges_tried": ["+1", "0", "−1", "−2"], "site": "2 of 6", "place_angstrom": [9.39, 8.5, 1.46], "bonds_of_the_Si_that_was_there_in_r2scan": "N at 1.70, N at 1.73, N at 1.76, N at 1.78 Å", "the_host_cells_atoms_by_number_of_bonds_in_r2scan": {"N": {"2": 1, "3": 60, "4": 3}, "Si": {"4": 46, "5": 2}}, "structure_before_relaxing_made_from_the_r2scan_host": {"lattice_angstrom": [[10.619, -0.158, -0.106], [-0.158, 10.69, -0.141], [-0.106, -0.141, 10.479]], "positions_angstrom": {"N1": [0.55, 4.46, 7.62], "N2": [4.6, 6.64, 1.6], "N3": [0.06, 0.04, 9.48], "N4": [8.17, 7.61, 5.54], "N5": [5.01, 1.41, 7.91], "N6": [9.99, 6.92, 7.73], "N7": [3.79, 0.19, 2.84], "N8": [1.54, 6.43, 2.78], "N9": [5.34, 2.45, 2.53], "N10": [9.63, 4.79, 9.61], "N11": [8.57, 9.39, 0.23], "N12": [2.85, 2.61, 3.83], "N13": [8.96, 4.4, 1.33], "N14": [6.06, 8.9, 1.23], "N15": [9.39, 5.34, 3.94], "N16": [0.97, 1.73, 7.36], "N17": [8.9, 1.53, 7.37], "N18": [7.3, 2.91, 9.3], "N19": [1.65, 4.62, 5.12], "N20": [2.07, 8.1, 8.61], "N21": [0.48, 9.07, 1.73], "N22": [0.34, 3.34, 2.8], "N23": [2.88, 5.61, 7.9], "N24": [4.03, 3.67, 6.18], "N25": [1.42, 6.94, 6.08], "N26": [4.28, 9.87, 5.14], "N27": [3.47, 9.45, 0.34], "N28": [5.15, 1.53, 4.97], "N29": [1.36, 10.52, 4.1], "N30": [-0.05, 8.21, 4.43], "N31": [8.09, 2.64, 3.16], "N32": [10.11, 2.69, 4.92], "N33": [9.4, 1.93, 0.3], "N34": [3.03, 3.09, 8.62], "N35": [6.72, 2.96, 6.47], "N36": [8.3, 8.12, 2.8], "N37": [1.63, 1.11, 1.49], "N38": [6.93, 7.29, 7.66], "N39": [3.98, 5.3, 3.74], "N40": [2.85, 8.22, 4.15], "N41": [4.43, 7.19, 9.51], "N42": [4.89, 9.41, 8.45], "N43": [5.58, 4.73, 8.1], "N44": [5.77, 7.71, 4.06], "N45": [2.2, 6.57, 0.4], "N46": [4.1, 1.62, 0.25], "N47": [9.72, 0.06, 5.54], "N48": [6.36, 5.55, 5.37], "N49": [7.35, 0.08, 9.34], "N50": [6.81, -0.2, 6.52], "N51": [6.74, 5.3, 2.7], "N52": [0.83, 9.57, 6.78], "N53": [9.88, 0.44, 2.74], "N54": [7.0, 0.95, 1.13], "N55": [2.98, 3.95, 1.55], "N56": [4.83, 7.48, 6.45], "N57": [7.17, 5.92, -0.07], "N58": [9.87, 6.99, 0.83], "N59": [8.34, 4.55, 7.32], "N60": [5.41, 4.22, 0.36], "N61": [8.78, 9.35, 7.65], "N62": [2.68, 0.18, 8.81], "N63": [6.59, 10.54, 3.47], "N64": [0.72, 2.88, 10.04], "Si65": [0.19, 9.79, 5.16], "Si66": [4.62, 8.1, 0.63], "Si67": [0.58, 10.62, 2.52], "Si68": [3.36, 0.32, 1.18], "Si69": [1.91, 2.86, 2.38], "Si70": [5.16, 2.37, 6.41], "Si71": [6.01, 0.01, 8.06], "Si72": [3.22, 4.07, 4.69], "Si73": [8.54, 7.73, 7.23], "Si74": [5.89, 0.03, 5.09], "Si75": [6.84, 1.52, 2.72], "Si76": [4.31, 8.19, 5.04], "Si77": [7.69, 1.59, 10.31], "Si78": [8.51, -0.06, 6.72], "Si79": [5.98, 5.63, 1.19], "Si80": [5.6, 5.83, 3.87], "Si81": [3.21, 9.35, 9.07], "Si82": [0.13, 4.29, 4.31], "Si83": [1.45, 7.29, 4.33], "Si84": [6.7, 8.83, 2.92], "Si85": [3.69, 1.57, 9.02], "Si86": [9.71, 1.98, 3.33], "Si87": [8.93, 9.93, 9.21], "Si88": [9.95, 3.58, 0.15], "Si89": [8.23, 4.39, 2.87], "Si90": [1.65, 5.39, 6.66], "Si91": [4.47, 3.08, 1.15], "Si92": [3.94, 4.32, 7.79], "Si93": [1.3, 3.11, 8.44], "Si94": [10.22, 1.64, 6.21], "Si95": [6.99, 10.07, 0.37], "Si96": [4.25, 1.71, 3.57], "Si97": [3.05, 5.73, 2.02], "Si98": [9.09, 7.19, 4.14], "Si99": [6.51, 7.19, 5.89], "Si100": [0.37, 1.46, 0.15], "Si101": [1.14, 0.17, 8.07], "Si102": [8.85, 5.76, 0.32], "Si103": [7.93, 2.86, 7.65], "Si104": [2.77, 6.66, 9.3], "Si105": [0.94, 7.31, 1.36], "Si106": [5.31, 7.75, 8.09], "Si107": [6.71, 4.64, 6.7], "Si108": [2.96, 9.94, 4.0], "Si109": [6.38, 4.36, 9.57], "Si110": [0.9, 7.96, 7.35], "Si111": [9.78, 5.19, 8.0], "Bi112": [9.39, 8.5, 1.46]}}, "gap_in_hse06_ev": 4.48, "gap_in_r2scan_ev": 3.59, "levels": [{"charges": "+1/0", "above_valence_edge_in_hse06_ev": 1.45, "below_conduction_edge_in_hse06_ev": 3.03, "above_valence_edge_in_r2scan_ev": 0.75}, {"charges": "0/−1", "above_valence_edge_in_hse06_ev": 1.8, "below_conduction_edge_in_hse06_ev": 2.68, "above_valence_edge_in_r2scan_ev": 1.19}, {"charges": "−1/−2", "above_valence_edge_in_hse06_ev": 3.34, "below_conduction_edge_in_hse06_ev": 1.13, "above_valence_edge_in_r2scan_ev": 2.67, "notes_on_hse06": ["Here a carrier lies mainly on the film's atoms beyond the defect's first neighbours at charge −2, in a trap that the film has anyway or that the defect made."]}], "vertical_levels": [{"from_charge": "+1", "to_charge": "0", "above_valence_edge_in_hse06_ev": 2.39, "below_conduction_edge_in_hse06_ev": 2.08}, {"from_charge": "0", "to_charge": "+1", "above_valence_edge_in_hse06_ev": 0.57, "below_conduction_edge_in_hse06_ev": 3.9}, {"from_charge": "0", "to_charge": "−1", "above_valence_edge_in_hse06_ev": 2.59, "below_conduction_edge_in_hse06_ev": 1.88}, {"from_charge": "−1", "to_charge": "0", "above_valence_edge_in_hse06_ev": 1.07, "below_conduction_edge_in_hse06_ev": 3.41}], "u_by_charge_in_hse06_ev": {"0": 0.35}, "states_in_hse06": [{"charge": "+1", "unpaired_electrons": 0, "lowest_of_the_charges_tried_at_fermi_levels": "below 1.45 eV", "formation_energy_in_r2scan_ev": 6.08, "correction_included_in_hse06_ev": 0.44, "bonds_of_the_added_Bi": "N at 2.04, N at 2.06, N at 2.08, N at 2.10, N at 2.38 Å", "unpaired_electrons_tried_in_either_method": [0], "starts": {"HSE06": 1, "r²SCAN": 12}, "largest_force_ev_per_angstrom": 0.011, "relaxed_positions_of_atoms_that_moved_over_0.15_angstrom": {"N11": [8.43, 9.41, 0.05], "N21": [0.9, 9.13, 1.7], "N36": [8.08, 7.98, 3.02], "N53": [10.03, 0.33, 2.66], "Si67": [0.86, 10.68, 2.53], "Si84": [6.55, 8.8, 2.95], "Si95": [6.87, 10.09, 0.27], "Si98": [9.06, 7.08, 4.24], "Bi112": [9.43, 8.83, 1.72]}}, {"charge": "0", "unpaired_electrons": 1, "carriers": "on or beside the defect", "lowest_of_the_charges_tried_at_fermi_levels": "above 1.45 eV and below 1.80 eV", "formation_energy_in_r2scan_ev": 6.83, "bonds_of_the_added_Bi": "N at 2.11, N at 2.12, N at 2.16, N at 2.24, N at 2.49 Å", "atoms_with_most_spin": [{"atom": "N36", "spin": 0.24, "from_the_added_atom_angstrom": 2.2, "bonds": "Si at 1.72, Si at 1.76, Bi at 2.16 Å"}, {"atom": "Bi112", "spin": 0.2}, {"atom": "N21", "spin": 0.18, "from_the_added_atom_angstrom": 2.2, "bonds": "Si at 1.73, Si at 1.81, Bi at 2.24 Å"}, {"atom": "N11", "spin": 0.14, "from_the_added_atom_angstrom": 2.1, "bonds": "Si at 1.68, Si at 1.70, Bi at 2.12 Å"}], "unpaired_electrons_tried_in_either_method": [1], "starts": {"HSE06": 1, "r²SCAN": 12}, "largest_force_ev_per_angstrom": 0.011, "relaxed_positions_of_atoms_that_moved_over_0.15_angstrom": {"N11": [8.33, 9.25, -0.13], "N21": [0.98, 9.13, 1.71], "N36": [8.0, 7.81, 2.99], "N49": [7.32, 0.2, 9.23], "N53": [10.08, 0.43, 2.66], "N58": [10.02, 7.01, 0.88], "Si67": [0.86, 10.66, 2.51], "Si84": [6.56, 8.74, 2.94], "Si87": [8.85, 10.01, 9.08], "Si95": [6.86, 10.04, 0.22], "Si98": [9.03, 7.07, 4.22], "Bi112": [9.36, 8.85, 1.68]}}, {"charge": "−1", "unpaired_electrons": 0, "carriers": "on or beside the defect", "lowest_of_the_charges_tried_at_fermi_levels": "above 1.80 eV and below 3.34 eV", "formation_energy_in_r2scan_ev": 8.03, "correction_included_in_hse06_ev": -0.03, "bonds_of_the_added_Bi": "N at 2.14, N at 2.21, N at 2.21, N at 2.41, N at 2.56 Å", "unpaired_electrons_tried_in_either_method": [0, 2], "starts": {"HSE06": 1, "r²SCAN": 20}, "largest_force_ev_per_angstrom": 0.013, "relaxed_positions_of_atoms_that_moved_over_0.15_angstrom": {"N11": [8.19, 9.1, -0.3], "N21": [1.09, 9.14, 1.76], "N36": [7.98, 7.75, 2.96], "N49": [7.34, 0.25, 9.18], "N53": [10.13, 0.49, 2.69], "N58": [10.05, 7.04, 0.87], "N61": [8.78, 9.39, 7.5], "Si67": [0.86, 10.64, 2.52], "Si84": [6.58, 8.71, 2.94], "Si87": [8.79, 9.97, 9.05], "Si95": [6.82, 9.98, 0.16], "Si102": [8.95, 5.85, 0.39], "Si105": [1.08, 7.41, 1.39], "Bi112": [9.3, 8.9, 1.6]}}, {"charge": "−2", "unpaired_electrons": 1, "carriers": "some trapped elsewhere in the film", "lowest_of_the_charges_tried_at_fermi_levels": "above 3.34 eV", "formation_energy_in_r2scan_ev": 10.7, "correction_included_in_hse06_ev": 0.29, "bonds_of_the_added_Bi": "N at 2.15, N at 2.19, N at 2.22, N at 2.46, N at 2.56 Å", "atoms_with_most_spin": [{"atom": "Si95", "spin": 0.54, "from_the_added_atom_angstrom": 3.1, "bonds": "N at 1.73, N at 1.76, N at 1.76 Å"}], "other_minima": [{"uncorrected_energy_over_this_in_hse06_ev": 0.54, "unpaired_electrons": 1, "carriers": "on or beside the defect"}], "unpaired_electrons_tried_in_either_method": [1], "starts": {"HSE06": 3, "r²SCAN": 19}, "largest_force_ev_per_angstrom": 0.018, "relaxed_positions_of_atoms_that_moved_over_0.15_angstrom": {"N11": [8.12, 9.16, -0.28], "N14": [5.97, 8.81, 1.41], "N17": [8.94, 1.59, 7.23], "N21": [1.1, 9.14, 1.75], "N36": [8.02, 7.76, 2.99], "N42": [4.83, 9.47, 8.27], "N44": [5.68, 7.63, 4.16], "N49": [7.42, 0.37, 9.02], "N53": [10.14, 0.5, 2.69], "N54": [7.04, 0.82, 1.03], "N58": [10.03, 7.06, 0.86], "N61": [8.78, 9.4, 7.49], "Si67": [0.86, 10.63, 2.51], "Si75": [6.88, 1.41, 2.62], "Si84": [6.6, 8.69, 3.01], "Si87": [8.71, 10.0, 9.04], "Si95": [6.64, 9.9, 0.21], "Si102": [8.94, 5.86, 0.38], "Si105": [1.07, 7.42, 1.39], "Bi112": [9.27, 8.93, 1.57]}}]}